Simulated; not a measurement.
{"formula": "VMoO5", "space_group": "P4/n", "property": "quasiparticle band gap", "method": {"name": "G₀W₀ from r²SCAN, without phonons or spin–orbit coupling, but for the values that name the coupling", "program": "VASP 6.6.1", "known_error": "In our tests on 16 magnetic insulators of 3d metals, G₀W₀ from r²SCAN missed the measured gap, mostly an optical one, by 0.35 eV on average and by 1.1 at worst, and was usually too narrow."}, "notes": ["The d orbitals of V are filled as in the ground state, but neither r²SCAN nor G₀W₀ has a U.", "VASP gives the quasiparticle levels, in the ground state's magnetic order, and our own scripts extrapolate them in k-points and basis and interpolate them between k-points.", "The remaining notes are on the crystal's structure and ground state.", "r²SCAN+U+rVV10 can choose the wrong magnetic order, or give one to a crystal that really has none.", "A U can give moments to a compound with one d electron that really has none, as it does the metal SrVO₃, and VO₂, whose ions really pair."], "caution": "Some of these results are doubtful; see the notes after them.", "structure": {"origin_choice": 2, "cell": {"a": 6.553, "c": 4.127}, "sites": [["V", "2c", 0.25, 0.25, 0.3434], ["Mo", "2a", 0.25, 0.75, 0], ["O", "2c", 0.25, 0.25, 0.7326], ["O", "8g", 0.0367, 0.6911, 0.7563]], "relaxed_in": "r²SCAN+U+rVV10 (U = 1 eV on V and 2.7 eV on Mo)", "starting_structure": "a measured one from the Crystallography Open Database"}, "values": {"band_gap_eV": 2.32, "gap_type": "direct, or nearly so", "valence_top_at": "M", "conduction_bottom_at": "M", "least_direct_gap_eV": 2.32, "numerical_error_eV": 0.09, "band_gap_with_spin_orbit_eV": 2.31, "band_gap_in_r²SCAN_eV": 1.3, "quasiparticle_weight_at_valence_top": 0.69, "quasiparticle_weight_at_conduction_bottom": 0.72}, "measured": ["Measured: optical gap 0.9 eV (direct allowed plot, lower of two edges, photoacoustic spectroscopy).", "Measured: optical gap 0.9 eV (direct allowed extrapolation, lower of two edges, photoacoustic spectroscopy)."], "ground_state": {"method": "r²SCAN+U+rVV10", "program": "our DFT code", "energy_above_hull_meV_per_atom": 5, "band_gap_eV": 1.81, "magnetic_order": "antiferromagnetic"}, "notes_on_the_results": {"notes": ["Other k-points, in another valley or along a flat band, lie so near an edge in energy that whether the gap is direct is too close to tell.", "By their charge within the atoms' spheres, the states at the top are 72% V d, and those at the bottom 39% V d, 26% Mo d and 15% O p. In these runs r²SCAN's own gap is 1.30 eV. The electrons' permittivity ε∞, in the RPA on r²SCAN's orbitals, is 4.8 on the finest mesh. The quasiparticles' weights Z are 0.69 at the top and 0.72 at the bottom.", "Convergence: meshes of 8 and 12 k-points, with the screening and the empty bands cut off at 100 eV, put the two edge states 2.49 eV apart. Extrapolating the mesh changes that by +0.02 eV, and extrapolating the basis by −0.19 eV. These steps are numerical, and only their sum is G₀W₀'s gap. The basis's effect was found on a coarse mesh, with cutoffs of up to 330 eV, and carried to these states by a fit on their orbitals. The gap's numerical error is about ±0.09 eV, mostly from the basis.", "With spin–orbit coupling and the spins along c, the gap is 2.31 eV. The shifts are those of like states in PBEsol+U, at the edges' k-points and others near them in energy. They are found in a fixed potential, so any reordering of the d orbitals is left out.", "The remaining notes are on the crystal's structure and ground state.", "An estimate puts this formula's other structure higher. It rests on a stored DFT result in our DFT code's r²SCAN+U, shifted by a fit to the scale of our DFT code's r²SCAN+U+rVV10. Only the shift depends on a structure that a learned potential relaxed."]}, "run_times": {"this_property": ["Our DFT code, r²SCAN+U+rVV10 single point with band energies (14 atoms, 192 k-points, bands at 2 k-points, spin-polarised): 11 s on 16 vCPUs (AMD EPYC)."]}}